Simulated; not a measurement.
{"material": "amorphous Ca₀.₆Hf₀.₄O₁.₄ on monolayer MoTe₂", "family": "amorphous insulators on monolayer channels", "design": {"channel": "MoTe2", "host": "Ca", "guest": "Hf", "share": 0.4, "nitrogen": 0}, "what": "one periodic stack of amorphous Ca₀.₆Hf₀.₄O₁.₄ and monolayer MoTe₂, with two interfaces", "formula": "Ca36Hf24Mo12H8O88Te24", "method": "A stack is periodic, with one perfect trigonal prismatic sheet of 12 formula units between the two faces of a film of the insulator. The film was melted and quenched alone by the learned potential PET-MAD, with every mass set to 25 u, and four hydrogens on each face, which extra anions balance (two H₂O in an oxide). Restraints kept it within 21 Å, the anions apart, and each hydrogen on an anion near its face. That potential, with D3's dispersion, laid the sheet on the film and set the stack's height. Then r²SCAN+rVV10 relaxed its atoms for up to about eight steps at Γ, and r²SCAN at one other k-point lined up the sheet and the film's middle by the potentials at their atoms. The insulator's edges are medians over 6 cells of the glass alone, which PET-MAD quenched and r²SCAN relaxed. They are from PBE0 with 1/ε∞ of exact exchange, in one snapshot of PET-MAD's zero-point and 300 K vibrations. The sheet is cut from the 2H crystal, as r²SCAN+rVV10 relaxes that. Its edges are the free sheet's in HSE06, each moved as spin–orbit coupling moves r²SCAN's. The code is our DFT code, but for the crystal, the spin–orbit shifts and the glass's ε∞, which are VASP's.", "check_against_measurements": {"summary": "This method failed its check, against 20 barriers for holes by photoemission on MoS₂ and WS₂ of one or more layers. A change of insulator was 1.31 eV off (root mean square), where 0.5 was allowed and predicting no change gives 1.28. The values were 1.0 eV off, and the worst, one each of TiO₂ and ZnO, 2.5 eV. Three changes of channel on silica were 0.95 eV off, against 0.57. Six conduction edges by internal photoemission were from 0.4 eV too low to 1.4 eV too high. These figures are from before hydrogen was tethered to the anions in the melt. The channel's gap, which the barrier for electrons subtracts, is unchecked, as are the density, the permittivity and the bonds.", "properties": {}}, "caveats": ["The barriers rest on the dipoles of the film's faces, which the potential and the assumed amount of hydrogen set, and the standard errors leave that out. The potential feels no long-range field, and nothing keeps a film unpolarised. So a stack's barriers are for the film's middle, between faces whose own can differ by 2 eV. An insulator that is grown on a sheet may meet it quite differently, and its screening of the sheet's gap isn't included.", "A stack has a gap if r²SCAN gives it over 0.3 eV at its one k-point. The others are averaged in, and the mean is unsound if they are the majority.", "By our own rule, a cell is partly crystallised if its cations' strongest Bragg peak is over half a perfect crystal's. Glassy ones have 0.15 to 0.4 of it, and some lie between.", "The hybrid's gaps of these glasses can miss those of real films by about 2 eV either way. Silica's is 9.9 eV against a measured 8.9 (Afanas'ev and Stesmans, 2000).", "The quick quench leaves defects in some films, such as molecules of water, or silicon with under four anions."], "this_stack": {"electron_barrier_ev": 3.038, "hole_barrier_ev": 1.547, "r2scan_gap_at_one_k_point_ev": 1.078}, "mean_of_all_stacks": {"electron_barrier_ev": 2.956, "hole_barrier_ev": 1.628, "percent_with_a_gap": 100.0}, "partly_crystallised": false, "strongest_bragg_peak_of_the_cations": 0.208, "closest_pair_across_without_hydrogen": {"atoms": "Te–O", "angstrom": 3.16}, "hydrogens_on_no_anion": 0, "oxygens_with_two_or_more_hydrogens": 0, "quench_ps": 14.1, "structure_from_learned_potential": {"lattice_angstrom": [[12.271, 0.0, 0.0], [-6.135, 10.627, 0.0], [0.0, 0.0, 26.199]], "sites_fractional": [["Mo", 0.145, 0.6325, 0.0573], ["Te", 0.8117, 0.3012, 0.9886], ["Te", 0.8135, 0.299, 0.1226], ["Mo", 0.3116, 0.9655, 0.058], ["Te", 0.977, 0.6332, 0.989], ["Te", 0.9779, 0.6319, 0.1261], ["Mo", 0.1409, 0.1282, 0.0589], ["Te", 0.8086, 0.7963, 0.9917], ["Te", 0.8097, 0.7994, 0.1268], ["Mo", 0.3113, 0.4685, 0.0586], ["Te", 0.9783, 0.1303, 0.9879], ["Te", 0.9777, 0.1338, 0.1265], ["Mo", 0.4766, 0.7975, 0.0579], ["Te", 0.1468, 0.4675, 0.9883], ["Te", 0.1437, 0.4659, 0.126], ["Mo", 0.4803, 0.2989, 0.0586], ["Te", 0.1436, 0.9639, 0.9899], ["Te", 0.1449, 0.9647, 0.1272], ["Mo", 0.6415, 0.6308, 0.059], ["Te", 0.3082, 0.2963, 0.9935], ["Te", 0.3109, 0.2991, 0.1265], ["Mo", 0.8123, 0.9673, 0.0579], ["Te", 0.4776, 0.6316, 0.9892], ["Te", 0.4767, 0.633, 0.1276], ["Mo", 0.6433, 0.1326, 0.0566], ["Te", 0.3114, 0.7992, 0.9886], ["Te", 0.311, 0.798, 0.1263], ["Mo", 0.8098, 0.4676, 0.0576], ["Te", 0.4765, 0.1322, 0.9886], ["Te", 0.4795, 0.1316, 0.1267], ["Mo", 0.9778, 0.7992, 0.0587], ["Te", 0.6434, 0.4661, 0.9894], ["Te", 0.6439, 0.4664, 0.1273], ["Mo", 0.981, 0.2995, 0.0561], ["Te", 0.6446, 0.9651, 0.9895], ["Te", 0.644, 0.966, 0.1249], ["O", 0.6012, 0.2056, 0.5496], ["Hf", 0.3186, 0.8431, 0.6041], ["O", 0.6052, 0.011, 0.7788], ["O", 0.8519, 0.7609, 0.7316], ["Hf", 0.8319, 0.426, 0.6912], ["O", 0.7951, 0.6438, 0.8189], ["O", 0.2699, 0.7162, 0.3842], ["O", 0.5485, 0.4278, 0.7855], ["O", 0.3334, 0.2958, 0.7013], ["Ca", 0.783, 0.8437, 0.4309], ["Ca", 0.6242, 0.4797, 0.6328], ["O", 0.1655, 0.5631, 0.7546], ["Ca", 0.8006, 0.8882, 0.6882], ["O", 0.8218, 0.5391, 0.3275], ["Ca", 0.2713, 0.5405, 0.4188], ["Ca", 0.5077, 0.0274, 0.8479], ["Ca", 0.9403, 0.6283, 0.2576], ["O", 0.1544, 0.0266, 0.7021], ["Ca", 0.7359, 0.0881, 0.3751], ["Hf", 0.892, 0.4208, 0.4418], ["O", 0.2471, 0.8959, 0.456], ["O", 0.4262, 0.7503, 0.599], ["Hf", 0.5423, 0.2457, 0.3831], ["Ca", 0.3226, 0.2652, 0.3176], ["O", 0.054, 0.0236, 0.7958], ["O", 0.5254, 0.9544, 0.4205], ["O", 0.877, 0.0486, 0.4141], ["O", 0.7739, 0.6611, 0.2378], ["O", 0.0062, 0.1573, 0.5732], ["O", 0.4389, 0.9318, 0.5255], ["O", 0.1459, 0.1345, 0.3619], ["O", 0.8448, 0.9633, 0.2485], ["O", 0.9713, 0.5979, 0.6698], ["O", 0.3446, 0.5623, 0.6864], ["O", 0.5941, 0.894, 0.8661], ["Ca", 0.0568, 0.2606, 0.3885], ["O", 0.9536, 0.357, 0.7013], ["O", 0.7863, 0.4219, 0.2357], ["O", 0.5017, 0.2554, 0.6444], ["Ca", 0.6458, 0.467, 0.2797], ["O", 0.7712, 0.154, 0.605], ["O", 0.7235, 0.603, 0.5595], ["O", 0.5653, 0.823, 0.7099], ["O", 0.7718, 0.8933, 0.5158], ["Ca", 0.7912, 0.1578, 0.744], ["O", 0.274, 0.9951, 0.6047], ["O", 0.3861, 0.1236, 0.344], ["O", 0.906, 0.1038, 0.6914], ["Ca", 0.4383, 0.9254, 0.7194], ["O", 0.8354, 0.3909, 0.7729], ["O", 0.3904, 0.7577, 0.7906], ["O", 0.6044, 0.7915, 0.2271], ["Ca", 0.0484, 0.7567, 0.4784], ["O", 0.4868, 0.6821, 0.4033], ["O", 0.6833, 0.9191, 0.322], ["O", 0.9613, 0.6048, 0.4155], ["Ca", 0.9351, 0.0269, 0.3298], ["Ca", 0.6081, 0.1362, 0.475], ["Hf", 0.0913, 0.6254, 0.3583], ["Hf", 0.5184, 0.6959, 0.651], ["Ca", 0.8247, 0.3228, 0.5533], ["Ca", 0.5625, 0.2681, 0.7504], ["O", 0.3814, 0.0817, 0.7269], ["O", 0.3241, 0.4147, 0.375], ["O", 0.4876, 0.9308, 0.2753], ["Ca", 0.1361, 0.5566, 0.6666], ["O", 0.0169, 0.5267, 0.8415], ["O", 0.0054, 0.4037, 0.5984], ["Hf", 0.7135, 0.7548, 0.2752], ["O", 0.7624, 0.4004, 0.6186], ["Hf", 0.9563, 0.2384, 0.6364], ["O", 0.4733, 0.5292, 0.6102], ["O", 0.2719, 0.4273, 0.7981], ["O", 0.9197, 0.8588, 0.6297], ["Hf", 0.5183, 0.5449, 0.3867], ["Ca", 0.1851, 0.7263, 0.8109], ["O", 0.7841, 0.9015, 0.7887], ["Ca", 0.1415, 0.5331, 0.5383], ["Ca", 0.6491, 0.4806, 0.4835], ["O", 0.7053, 0.4754, 0.7137], ["Hf", 0.1729, 0.2604, 0.5415], ["O", 0.6776, 0.8168, 0.6128], ["O", 0.0482, 0.5383, 0.2941], ["O", 0.9687, 0.8073, 0.5413], ["O", 0.3126, 0.9434, 0.8181], ["Hf", 0.6499, 0.9585, 0.253], ["Ca", 0.1002, 0.1842, 0.7341], ["O", 0.525, 0.3837, 0.357], ["O", 0.9709, 0.8362, 0.4226], ["Ca", 0.8992, 0.1046, 0.4933], ["Ca", 0.5049, 0.1193, 0.2751], ["Ca", 0.3056, 0.2678, 0.4379], ["Ca", 0.4711, 0.8148, 0.348], ["Ca", 0.9244, 0.0633, 0.8438], ["Ca", 0.3579, 0.0771, 0.5209], ["O", 0.7061, 0.6236, 0.4168], ["O", 0.7074, 0.3589, 0.434], ["O", 0.5002, 0.9975, 0.6336], ["O", 0.4602, 0.4143, 0.8875], ["Ca", 0.0903, 0.992, 0.5826], ["Ca", 0.4342, 0.5852, 0.5301], ["Ca", 0.8061, 0.472, 0.8433], ["O", 0.1569, 0.7081, 0.5732], ["O", 0.4651, 0.4687, 0.4662], ["O", 0.2589, 0.2241, 0.6067], ["Hf", 0.8049, 0.7893, 0.5678], ["O", 0.2541, 0.436, 0.5689], ["O", 0.5813, 0.6079, 0.3135], ["O", 0.1335, 0.3248, 0.6665], ["Hf", 0.3197, 0.1373, 0.6632], ["O", 0.4588, 0.2803, 0.2502], ["Ca", 0.0346, 0.8019, 0.6897], ["Hf", 0.3894, 0.368, 0.8186], ["O", 0.7047, 0.1481, 0.238], ["Hf", 0.3682, 0.8353, 0.4595], ["O", 0.2103, 0.1348, 0.5095], ["O", 0.9106, 0.2032, 0.3295], ["Hf", 0.6119, 0.1834, 0.6256], ["O", 0.608, 0.2492, 0.8409], ["O", 0.5336, 0.6447, 0.7844], ["O", 0.4559, 0.1917, 0.451], ["O", 0.8367, 0.8107, 0.3349], ["Hf", 0.872, 0.688, 0.3732], ["Ca", 0.8577, 0.3374, 0.2969], ["O", 0.6559, 0.2102, 0.3403], ["O", 0.9405, 0.5064, 0.5088], ["O", 0.9682, 0.2394, 0.7996], ["O", 0.2611, 0.7885, 0.6738], ["O", 0.8294, 0.2404, 0.4721], ["O", 0.1374, 0.3069, 0.473], ["Hf", 0.9225, 0.8287, 0.8004], ["Ca", 0.1717, 0.9622, 0.3815], ["O", 0.0786, 0.8218, 0.7788], ["Hf", 0.2264, 0.0173, 0.7781], ["O", 0.3085, 0.1882, 0.8112], ["O", 0.048, 0.4524, 0.4007], ["Hf", 0.6762, 0.5996, 0.7544], ["O", 0.3128, 0.66, 0.4888], ["O", 0.687, 0.2295, 0.6971], ["Hf", 0.5986, 0.8431, 0.7892], ["Hf", 0.0077, 0.416, 0.7852], ["O", 0.6268, 0.6369, 0.687], ["Hf", 0.3469, 0.5914, 0.7617], ["Ca", 0.9361, 0.6126, 0.5846], ["O", 0.9204, 0.8859, 0.8762], ["Ca", 0.6141, 0.9408, 0.5756], ["Hf", 0.3086, 0.392, 0.6448], ["O", 0.0576, 0.7632, 0.3352], ["H", 0.738, 0.1931, 0.2065], ["H", 0.8821, 0.9713, 0.2155], ["H", 0.7651, 0.393, 0.2012], ["H", 0.4438, 0.2877, 0.2146], ["H", 0.8578, 0.823, 0.8982], ["H", 0.4105, 0.385, 0.9181], ["H", 0.5526, 0.2697, 0.8595], ["H", 0.5748, 0.8348, 0.8935]]}, "structure_after_r2scan": {"lattice_angstrom": [[12.271, 0.0, 0.0], [-6.135, 10.627, 0.0], [0.0, 0.0, 26.199]], "sites_fractional": [["Mo", 0.099, 0.6086, 0.0538], ["Te", 0.7832, 0.2948, 0.9913], ["Te", 0.7852, 0.2936, 0.1142], ["Mo", 0.2826, 0.9754, 0.0551], ["Te", 0.9484, 0.6269, 0.9824], ["Te", 0.9507, 0.6271, 0.1259], ["Mo", 0.0987, 0.1078, 0.0552], ["Te", 0.7797, 0.7908, 0.9945], ["Te", 0.7835, 0.7939, 0.1186], ["Mo", 0.283, 0.4775, 0.0551], ["Te", 0.9491, 0.1243, 0.9826], ["Te", 0.9508, 0.1289, 0.1263], ["Mo", 0.4654, 0.7916, 0.0562], ["Te", 0.1185, 0.4607, 0.9815], ["Te", 0.1155, 0.4596, 0.1262], ["Mo", 0.4673, 0.2931, 0.0555], ["Te", 0.1164, 0.9587, 0.9827], ["Te", 0.1159, 0.9589, 0.1271], ["Mo", 0.5983, 0.6096, 0.0565], ["Te", 0.2813, 0.2911, 0.9954], ["Te", 0.283, 0.2932, 0.1177], ["Mo", 0.7835, 0.9764, 0.0553], ["Te", 0.4506, 0.6271, 0.9836], ["Te", 0.4485, 0.626, 0.1289], ["Mo", 0.6, 0.1117, 0.0547], ["Te", 0.2841, 0.7929, 0.9926], ["Te", 0.2807, 0.7908, 0.1173], ["Mo", 0.7828, 0.4773, 0.055], ["Te", 0.4486, 0.1263, 0.983], ["Te", 0.4499, 0.1252, 0.1269], ["Mo", 0.9657, 0.7935, 0.0548], ["Te", 0.6158, 0.4609, 0.9836], ["Te", 0.6168, 0.4603, 0.1278], ["Mo", 0.9679, 0.2939, 0.0532], ["Te", 0.6156, 0.9602, 0.985], ["Te", 0.616, 0.9604, 0.1263], ["O", 0.61, 0.209, 0.5509], ["Hf", 0.3304, 0.846, 0.6041], ["O", 0.6181, 0.004, 0.7791], ["O", 0.8667, 0.7611, 0.7336], ["Hf", 0.8423, 0.4292, 0.6928], ["O", 0.8099, 0.6478, 0.8216], ["O", 0.2752, 0.7171, 0.3839], ["O", 0.5776, 0.4354, 0.7959], ["O", 0.3664, 0.3149, 0.7005], ["Ca", 0.7889, 0.8428, 0.4327], ["Ca", 0.6305, 0.479, 0.6351], ["O", 0.1741, 0.5781, 0.7539], ["Ca", 0.8189, 0.8918, 0.6904], ["O", 0.8205, 0.5376, 0.3262], ["Ca", 0.2793, 0.5442, 0.4189], ["Ca", 0.5162, 0.0225, 0.8471], ["Ca", 0.9426, 0.6279, 0.2584], ["O", 0.1656, 0.0406, 0.7055], ["Ca", 0.7406, 0.0875, 0.3762], ["Hf", 0.8998, 0.4223, 0.4426], ["O", 0.2488, 0.8939, 0.4549], ["O", 0.4409, 0.7551, 0.5976], ["Hf", 0.549, 0.2478, 0.3841], ["Ca", 0.3269, 0.2647, 0.3192], ["O", 0.0635, 0.0278, 0.8011], ["O", 0.5305, 0.9576, 0.4211], ["O", 0.8803, 0.0464, 0.4147], ["O", 0.7773, 0.6619, 0.236], ["O", 0.0144, 0.153, 0.5753], ["O", 0.4417, 0.9357, 0.5265], ["O", 0.1485, 0.1333, 0.3614], ["O", 0.8493, 0.9631, 0.2483], ["O", 0.9787, 0.6017, 0.6709], ["O", 0.3448, 0.5636, 0.6821], ["O", 0.605, 0.8883, 0.8685], ["Ca", 0.0631, 0.2615, 0.3888], ["O", 0.9665, 0.3614, 0.7012], ["O", 0.7896, 0.422, 0.234], ["O", 0.5119, 0.2531, 0.6458], ["Ca", 0.647, 0.466, 0.2785], ["O", 0.7817, 0.1566, 0.6059], ["O", 0.7335, 0.6057, 0.5613], ["O", 0.5393, 0.7959, 0.7158], ["O", 0.7741, 0.8925, 0.5181], ["Ca", 0.8009, 0.1661, 0.747], ["O", 0.2826, 0.9964, 0.6074], ["O", 0.3908, 0.1239, 0.3463], ["O", 0.9115, 0.1061, 0.6952], ["Ca", 0.4513, 0.9323, 0.7185], ["O", 0.8514, 0.3953, 0.7732], ["O", 0.3971, 0.7598, 0.7989], ["O", 0.61, 0.7942, 0.2249], ["Ca", 0.0509, 0.7565, 0.4777], ["O", 0.4938, 0.6834, 0.4027], ["O", 0.6871, 0.9192, 0.3216], ["O", 0.9645, 0.6033, 0.4142], ["Ca", 0.9382, 0.0259, 0.3302], ["Ca", 0.6169, 0.1408, 0.4759], ["Hf", 0.0963, 0.6242, 0.3581], ["Hf", 0.5265, 0.6954, 0.651], ["Ca", 0.8358, 0.3256, 0.5545], ["Ca", 0.5626, 0.2742, 0.7484], ["O", 0.3878, 0.082, 0.7292], ["O", 0.329, 0.4143, 0.3764], ["O", 0.4913, 0.9305, 0.2749], ["Ca", 0.1444, 0.5654, 0.6647], ["O", 0.0276, 0.5284, 0.8433], ["O", 0.0165, 0.4021, 0.5985], ["Hf", 0.716, 0.7535, 0.2745], ["O", 0.7728, 0.4017, 0.6201], ["Hf", 0.9662, 0.2385, 0.6388], ["O", 0.486, 0.5344, 0.6103], ["O", 0.2718, 0.4316, 0.7868], ["O", 0.9314, 0.8557, 0.6314], ["Hf", 0.5236, 0.5448, 0.3872], ["Ca", 0.1954, 0.7335, 0.8147], ["O", 0.7861, 0.8889, 0.7889], ["Ca", 0.1486, 0.5334, 0.5386], ["Ca", 0.6545, 0.4797, 0.4846], ["O", 0.7138, 0.4779, 0.7153], ["Hf", 0.1802, 0.2614, 0.5434], ["O", 0.6915, 0.8247, 0.6177], ["O", 0.0485, 0.5348, 0.2945], ["O", 0.9744, 0.8131, 0.5402], ["O", 0.3201, 0.9576, 0.8252], ["Hf", 0.6543, 0.9594, 0.2528], ["Ca", 0.1132, 0.1971, 0.74], ["O", 0.5299, 0.3835, 0.357], ["O", 0.9746, 0.8352, 0.4216], ["Ca", 0.9097, 0.1078, 0.4937], ["Ca", 0.506, 0.1171, 0.2774], ["Ca", 0.3115, 0.2675, 0.4399], ["Ca", 0.4759, 0.8175, 0.3488], ["Ca", 0.9245, 0.0602, 0.8435], ["Ca", 0.3765, 0.0922, 0.5266], ["O", 0.711, 0.6225, 0.4171], ["O", 0.7152, 0.3594, 0.4338], ["O", 0.5133, 0.999, 0.6345], ["O", 0.4236, 0.4249, 0.8879], ["Ca", 0.099, 0.9939, 0.5835], ["Ca", 0.4428, 0.5914, 0.5306], ["Ca", 0.807, 0.4669, 0.8413], ["O", 0.1654, 0.7051, 0.5774], ["O", 0.4722, 0.4713, 0.4666], ["O", 0.2713, 0.2268, 0.6077], ["Hf", 0.8132, 0.7914, 0.5697], ["O", 0.265, 0.4387, 0.5688], ["O", 0.5844, 0.6065, 0.3128], ["O", 0.1428, 0.3158, 0.6673], ["Hf", 0.3286, 0.1422, 0.6643], ["O", 0.4594, 0.2767, 0.2506], ["Ca", 0.052, 0.8074, 0.6918], ["Hf", 0.4065, 0.3971, 0.8135], ["O", 0.7097, 0.148, 0.2362], ["Hf", 0.3732, 0.8394, 0.4603], ["O", 0.223, 0.1399, 0.5116], ["O", 0.9136, 0.2033, 0.3302], ["Hf", 0.6253, 0.1855, 0.627], ["O", 0.6182, 0.2402, 0.8391], ["O", 0.528, 0.6256, 0.7879], ["O", 0.466, 0.199, 0.453], ["O", 0.8396, 0.8096, 0.3338], ["Hf", 0.8752, 0.687, 0.3722], ["Ca", 0.8588, 0.3353, 0.2966], ["O", 0.6587, 0.2086, 0.3403], ["O", 0.9481, 0.5097, 0.5093], ["O", 0.9788, 0.2435, 0.8014], ["O", 0.2759, 0.7936, 0.6745], ["O", 0.8381, 0.2432, 0.4729], ["O", 0.1357, 0.2988, 0.4748], ["Hf", 0.9349, 0.83, 0.8024], ["Ca", 0.1755, 0.961, 0.3815], ["O", 0.0947, 0.8318, 0.78], ["Hf", 0.2388, 0.0305, 0.7817], ["O", 0.3222, 0.2144, 0.8058], ["O", 0.0559, 0.4538, 0.4017], ["Hf", 0.689, 0.6023, 0.757], ["O", 0.3196, 0.664, 0.4888], ["O", 0.6949, 0.2325, 0.6996], ["Hf", 0.6014, 0.8351, 0.792], ["Hf", 0.0243, 0.4233, 0.7863], ["O", 0.6347, 0.6403, 0.6906], ["Hf", 0.3532, 0.605, 0.7573], ["Ca", 0.9428, 0.6167, 0.5861], ["O", 0.9184, 0.884, 0.8789], ["Ca", 0.6281, 0.9433, 0.576], ["Hf", 0.3193, 0.3966, 0.6453], ["O", 0.0601, 0.7604, 0.334], ["H", 0.7392, 0.1955, 0.205], ["H", 0.8847, 0.9651, 0.2153], ["H", 0.77, 0.3887, 0.2], ["H", 0.4422, 0.2824, 0.2152], ["H", 0.8444, 0.8179, 0.8953], ["H", 0.3633, 0.3603, 0.9103], ["H", 0.5577, 0.2613, 0.8527], ["H", 0.5672, 0.8203, 0.8928]]}, "definitions": "The barrier for holes is the channel's valence edge less the insulator's, and that for electrons is the insulator's conduction edge less the channel's. By our own rule, the glass's valence edge passes over one filled level for every 20 anions, which in oxides usually puts it 0.2 to 0.7 eV under the highest, and with nitrogen can put it further. Its conduction edge passes over up to as many empty levels that are spread over fewer than ten atoms.", "run_times": ["r²SCAN and HSE06 on the channel in our DFT code, 2 runs (3 to 12 atoms): 17 to 235 s each on 16 vCPUs (AMD EPYC, Intel Xeon).", "melt, quench and vibrations of the glass with PET-MAD, 6 runs (108 atoms): 1,564 to 2,542 s each on 4 vCPUs (AMD EPYC).", "r²SCAN relaxation of the glass in our DFT code, 6 runs (108 atoms): 190 to 633 s each on 16 vCPUs (AMD EPYC, Intel Xeon).", "levels of the glass in our DFT code, once with HSE06 and twice with dielectric-dependent PBE0, 6 runs (108 atoms): 453 to 905 s each on 16 vCPUs (AMD EPYC, Intel Xeon).", "melt and quench of the film with PET-MAD, 16 runs (156 atoms): 2,237 to 2,769 s each on 4 vCPUs (AMD EPYC).", "relaxation of the sheet on the film with PET-MAD and D3, 16 runs (192 atoms): 594 to 1,136 s each on 4 vCPUs (AMD EPYC).", "r²SCAN+rVV10 relaxation of the stack in our DFT code, 16 runs (192 atoms): 153 to 518 s each on 16 vCPUs (AMD EPYC, Intel Xeon)."]}